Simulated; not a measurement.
{"formula": "TiTa2Se2S4", "space_group": "P3m1", "property": "magnetic ground state among collinear orders", "method": {"name": "r²SCAN+rVV10", "program": "dft", "known_error": "On metals with no moment on V to Ni or in an f shell in our tests, it told rightly whether a magnet has a net moment or is an antiferromagnet in 4 of 7, gave moments to 7 of 18 that have no magnetic order, and made weak magnets' moments several times too large. Its competing phases and elements may have used any of our builds. Put on one zero, their energies agreed within 0.13 meV per atom in nine of ten, but about one magnetic run in fifty ended in another state."}, "notes": ["The moments are spins alone, and a site's is that within a sphere whose radius is about 0.4 of its atom's shortest bond.", "A label such as Ta1 counts that element's sites, in the structure's order.", "The values with spin–orbit coupling rest on a further run, with no atom moved and the spins started along c. All the others leave it out.", "The magnetic orders were compared without spin–orbit coupling, which is strong on Ta, and can change which is lowest."], "caution": "Some of these results are doubtful; see the notes after them.", "values": {"magnetic_order": "ferromagnetic", "kind_of_order_is_decided_in_this_method": false, "net_moment_μB_per_formula_unit": 1.41, "magnetisation_T": 0.087, "site_moments_μB": {"Ta1": 0.33, "Ta2": 0.32}, "spin_polarisation_at_fermi_level_percent": -56, "with_spin_orbit": {"sizes_of_spin_moments_μB": {"Ta": 0.29}, "net_spin_moment_μB_per_formula_unit": 1.28}, "without_it_on_the_same_k_points": {"sizes_of_spin_moments_μB": {"Ta": 0.33}, "net_spin_moment_μB_per_formula_unit": 1.43}, "list_of_orders": [{"order": "spins opposed in none of the Ta1–Ta2 pairs at 6.44 Å and all at 13.30 Å", "energy_meV_per_magnetic_atom": 0.0}, {"order": "parallel spins", "energy_meV_per_magnetic_atom": 0}, {"order": "spins opposed in all of the Ta1–Ta2 pairs at 6.44 Å and all at 13.30 Å", "energy_meV_per_magnetic_atom": 1.9}, {"order": "spins opposed in all of the Ta1–Ta2 pairs at 6.44 Å and none at 13.30 Å", "energy_meV_per_magnetic_atom": 3.3}]}, "structure": {"cell": {"a": 3.37, "c": 19.287}, "sites": [["Ti", "1a", 0, 0, 0], ["Ta", "1a", 0, 0, 0.3532], ["Ta", "1b", "1/3", "2/3", 0.6715], ["Se", "1b", "1/3", "2/3", 0.0844], ["Se", "1b", "1/3", "2/3", 0.9155], ["S", "1a", 0, 0, 0.5916], ["S", "1a", 0, 0, 0.7516], ["S", "1b", "1/3", "2/3", 0.2732], ["S", "1b", "1/3", "2/3", 0.4332]], "relaxed_in": "r²SCAN+rVV10", "starting_structure": "a calculated one from the Alexandria database"}, "ground_state": {"method": "r²SCAN+rVV10", "program": "dft", "energy_above_hull_meV_per_atom": 67}, "notes_on_the_results": {"notes": ["By their coarse meshes of k-points, the list's energies can be several meV off.", "The polarisation is averaged over about 0.1 eV, and is negative since it favours the minority spin.", "The magnetic order is undecided, since the lowest states are too close to rank with confidence. One of them has opposed spins and no net moment, and the values are for another. DFT often gives a metal weak moments that the real one lacks, so this one's may not be real.", "This is the lowest state found from 17 collinear starts. The list's distances and energies, per Ta, are from rougher runs with fewer k-points, on the structure relaxed from parallel spins. With the two compared states relaxed and with the full k-points, the best other state lies 0.1 meV per Ta higher. The list leaves out the state without moments, which lies at +23.", "It isn't a half-metal: the minority spin has a gap of 0.05 eV, but the Fermi level lies 0.21 eV above it."]}}